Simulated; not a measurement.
{"formula": "La2PdZn2", "space_group": "C2/m", "property": "optical response and colour of a metal", "method": {"name": "r²SCAN", "program": "dft", "known_error": "In our tests on 21 metals, its reflectance near 633 nm missed the measured one by 4 percentage points in the median, but by 19 to 28 in copper, TiN and AuAl₂, and in an earlier test by 38 in VN."}, "notes": ["The spectrum is that of independent particles, without local fields or spin–orbit coupling. The free electrons' damping isn't calculated, but taken as 0.1 eV. The transitions between bands are smeared by 0.1 eV, and their lifetimes, which would smooth peaks and dips, are left out.", "A reflectance is a flat surface's at normal incidence, and the colour is that of its mirror reflection in daylight. They and ε are means over polarisations. The film is free-standing and has that mean ε, and the sunlight is AM1.5G. The sphere is far smaller than the wavelength, and a value for a range is a mean over photon energy.", "r²SCAN misplaces the f levels of La, so the transitions from or to them are unreliable.", "The lowest plasmon is taken as the first energy at which ε₁ rises through zero with an ε₂ under 2, or under 5 if that zero is sharp. The strongest peak of energy loss can lie far higher. Over 8 eV ε₁ often grazes zero, so the plasmon can be many eV wide, and another zero could have counted. Its energy hasn't been tested against measurement."], "values": {"unscreened_plasma_energy_of_free_electrons_eV": 2.64, "least_unscreened_plasma_energy_over_polarisations_eV": 2.47, "polarisation_of_plasmon_and_onset": "in the direction in which the crystal conducts best", "lowest_plasmon_eV": 11.79, "interband_onset_eV": null, "reflectance_percent": {"450 nm": 52, "550 nm": 60, "633 nm": 62, "650 nm": 63}, "permittivity_at_633_nm": {"ε1": -8.5, "ε2": 17}, "interband_ε2": {"0.5 eV": 96, "0.75 eV": 60, "1 eV": 45, "1.25 eV": 35, "1.5 eV": 27, "2 eV": 16, "3 eV": 8.8, "5 eV": 5.4}, "plasmonic_quality_−ε1/ε2_at_633_nm": 0.51, "colour_CIELAB": {"L*": 82, "a*": -1, "b*": 8, "C*": 8}, "sunlight_absorbed_by_an_opaque_piece_percent": 37, "daylight_through_a_10_nm_film_percent": 30, "width_of_hyperbolic_range_eV": 0.0, "absorption_of_a_small_sphere_in_water_um2_per_um3": {"400 to 700 nm": 23, "700 to 1350 nm": 4.8}, "mean_interband_ε2_from_800_to_2500_nm": 49}, "structure": {"cell": {"a": 10.229, "b": 4.658, "c": 11.012, "beta": 114.91}, "sites": [["La", "4i", 0.0131, 0, 0.3372], ["La", "4i", 0.204, 0, 0.1164], ["Pd", "4i", 0.2717, 0, 0.6554], ["Zn", "4i", 0.3527, 0, 0.444], ["Zn", "4i", 0.4997, 0, 0.1132]], "relaxed_in": "r²SCAN", "starting_structure": "a calculated one from the Alexandria database"}, "ground_state": {"method": "r²SCAN", "program": "dft", "energy_above_hull_meV_per_atom": 34, "magnetic_order": "none"}, "notes_on_the_results": {"notes": ["The free electrons' plasma energy is 2.64 eV (2.8 at 14° from c, 2.6 along b and 2.5 at 39° from a). The plasmon is given for light polarised in the direction in which the crystal conducts best. With the transitions between bands, the lowest plasmon lies at 11.79 eV, where that polarisation's ε₁ rises through zero and ε₂, with the free electrons' part, is 0.72.", "For light polarised in the direction in which the crystal conducts best, the ε₂ of the transitions between bands is already over 1 at 0.3 eV, the lowest energy that is looked at, so no onset is given. A clear window, in which it stays under 1 just above the plasmon, is looked for only where the plasmon lies under 5 eV.", "At 633 nm, by axis, ε is −13 + 19i at 12° from a, −7.8 + 15i along b and −5.0 + 16i at 13° from c. Depending on the polarisation, the reflectance runs from 57 to 68%, a contrast of 11 points.", "The absorption of a small sphere of it in water has no strong, clear peak between 0.5 and 5 eV, but rises to 93 μm² per μm³ by 5 eV. The sphere's plasmon needs ε₁ near −3.5 and a small ε₂.", "From 0.31 eV to 0.90 eV, ε₁ is negative for one polarisation and positive for another. But to count as hyperbolic it has to be larger in size than ε₂ in both, and no such range is 0.05 eV wide. Within that stretch it comes nearest at 0.45 eV, where ε is −24 + 99i at 7° from c and 9.0 + 105i nearly perpendicular to the bc plane."]}, "run_times": {"this_property": ["r²SCAN single point with independent-particle optics (10 atoms, 288 k-points, 144-point k-mesh for the optics, 190 bands, k·p interpolation between the k-points): 60 s on 16 vCPUs (AMD EPYC)."]}}